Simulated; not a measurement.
{"formula": "Bi3RuO7", "space_group": "C222_1", "property": "surface energy and band edges", "of": {"face": "(1 1 1)", "terminations": ["O, with O at 0.24 Å, 2 Bi (out of Bi2O) at 0.73 Å and O at 0.91 Å beneath it as cut", "O (out of Bi2O), with O at 0.86 Å beneath it as cut"]}, "method": {"name": "r²SCAN on a slab", "program": "dft", "known_error": "Magnets with a gap are untested, and on ten faces of other crystals ionisation energies were on average 0.8 eV too low in r²SCAN and 0.4 eV off in HSE06, and up to 1.7 and 1.1 too low."}, "notes": ["The slab was started in the crystal's magnetic order, and no other was tried at the face.", "The band edges are the crystal's own, and leave out the face's states in the gap, which either side may hold.", "The moments are sizes, for each element's outermost atoms, however deep those lie. Each is within a sphere whose radius is about 0.4 of its atom's shortest bond, so a change in that bond at the face changes the value by that alone.", "The cut isn't flat, but goes round some atoms.", "The cut breaks 15.4 Bi–O (2.26 to 2.55 Å) and 1.5 Ru–O (1.96 Å) bonds per nm², for the two new faces together.", "The slab's two sides differ, so its energy and stress are their means, and any pair of numbers is in the order of the terminations.", "The slab's atoms weren't shaken in DFT, so any distortion that orders the orbitals at the face may have been missed. In our tests with a U on six faces whose ions have a choice of orbitals, shaking lowered two surface energies, by 12 and 23%.", "The slab is bare and stoichiometric. A learned potential (PET-OMat) chose its cut and starting positions, from which r²SCAN relaxed it, with its middle held. A reconstruction may have been missed.", "The remaining notes are on the crystal's structure and ground state.", "The magnetic orders were compared without spin–orbit coupling, which is strong on Ru, and can change which is lowest.", "r²SCAN can choose the wrong magnetic order, or give one to a crystal that really has none."], "caution": "Some of these results are doubtful; see the notes after them.", "structure": {"cell": {"a": 7.784, "b": 10.733, "c": 7.5}, "sites": [["Bi", "4a", 0.0438, 0, 0], ["Bi", "8c", 0.2354, 0.2629, 0.7585], ["Ru", "4a", 0.5012, 0, 0], ["O", "4b", 0, 0.1358, 0.25], ["O", "4b", 0, 0.5527, 0.25], ["O", "4b", 0, 0.862, 0.25], ["O", "8c", 0.1684, 0.3715, 0.0389], ["O", "8c", 0.1983, 0.3816, 0.4671]], "relaxed_in": "r²SCAN", "starting_structure": "a calculated one from the Alexandria database", "slab": {"atoms": 220, "thickness_A": 24.1, "surface_cell": {"a": 10.81, "b": 13.09, "gamma": 66.6}}}, "values": {"mean_surface_energy_J_per_m2": 0.55, "ionisation_energy_eV": [4.78, 5.37], "electron_affinity_eV": [4.4, 4.99], "filled_surface_states_above_valence_top_eV": 0.32, "mean_tensile_surface_stress_averaged_over_directions_N_per_m": -0.3, "outer_atoms_move_out_from_slab_middle_A": [{"O": -0.43}, {"O": 0.12}], "moment_within_spheres_of_topmost_atoms_μB": [{"Ru": 1.35}, {"Ru": 0.27}], "their_moment_within_spheres_in_the_crystal_μB": [{"Ru": 1.32}, {"Ru": 1.32}]}, "ground_state": {"method": "r²SCAN", "program": "dft", "energy_above_hull_meV_per_atom": 14, "magnetic_order": "antiferromagnetic"}, "notes_on_the_results": {"notes": ["Relaxing moves O atoms by up to 1.4 Å, so the values are of a face that has rearranged, and may no longer end as it was cut.", "The surface energy isn't converged with thickness, or else the two slabs' spins or orbitals are in different states: a thinner slab gives 0.62 J/m².", "HSE06 wasn't run on this slab, and so gives no band edges, but it gives the crystal a gap of 1.07 eV.", "The surface stress isn't converged with thickness: a thinner slab gives -0.7 N/m.", "The values leave out spin–orbit coupling, which takes the crystal's gap from 0.38 to 0.31 eV, and can move both band edges.", "Another cut of this face, which the learned potential puts about as low or lower, wasn't calculated to the end or failed a check.", "The remaining notes are on the crystal's structure and ground state.", "The ground state's band edges weren't searched for again with spin–orbit coupling, so its gap with that may be too wide.", "Without a U, the gap in r²SCAN of a compound with moments on an open d shell can be several times too narrow."]}, "run_times": {"this_property": ["The learned potential PET-OMat, first guess at the structure, which DFT may not use (44 atoms): 11 s on 4 vCPUs (AMD EPYC).", "The learned potential PET-OMat, screening and relaxations of candidate slabs, 6 runs: from 10 s (at most 96 atoms) to 10 min (at most 200 atoms, 8 faces) on 16 vCPUs, summing to 25 min.", "r²SCAN single point, 14 runs (spin-polarised): from 47 s (44 atoms, 60 k-points) to 13 min (132 atoms, 12 k-points, cell with vacuum) on 16 vCPUs (AMD EPYC), summing to 60 min.", "r²SCAN single point, 8 runs (spin-polarised, cell with vacuum): from 8.5 min (220 atoms, 9 k-points) to 95 min (220 atoms, 25 k-points) on 32 vCPUs, summing to 4.2 h.", "r²SCAN relaxation in a fixed cell, 8 runs (spin-polarised, cell with vacuum): from 4.0 min (88 atoms, 6 k-points, 8 steps) to 17 min (132 atoms, 6 k-points, 17 steps) on 16 vCPUs (AMD EPYC), summing to 73 min.", "r²SCAN relaxation in a fixed cell, 2 runs (spin-polarised, cell with vacuum): 9.2 min (132 atoms, 15 k-points, 6 steps) and 20 min (220 atoms, 6 k-points, 12 steps) on 32 vCPUs (AMD EPYC).", "r²SCAN single point with band energies, 3 runs (spin-polarised): from 21 s (44 atoms, 18 k-points, bands at 1 k-point) to 11 min (132 atoms, 12 k-points, bands at 17 k-points, cell with vacuum) on 16 vCPUs (AMD EPYC), summing to 12 min.", "r²SCAN single point with band energies, 2 runs (spin-polarised, cell with vacuum): 17 min (220 atoms, 9 k-points, bands at 14 k-points) and 35 min (132 atoms, 40 k-points, bands at 17 k-points) on 32 vCPUs.", "HSE06 single point with band energies (44 atoms, 18 k-points, bands at 6 k-points, spin-polarised): 3.2 min on 32 vCPUs (AMD EPYC).", "HSE06 single point, unfinished (88 atoms, 6 k-points, spin-polarised, cell with vacuum): 5.0 h on 32 vCPUs (AMD EPYC).", "Together these used 385 vCPU-hours.", "These runs were for 6 cuts of its faces together."]}}